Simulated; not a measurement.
{"formula": "Ce2Ta2O7Cl2", "space_group": "C2/m", "property": "magnetic ground state among collinear orders", "method": {"name": "r²SCAN+U (U = 1 eV on Ce)", "program": "dft", "known_error": "On oxides and halides of Ce and uranium we have tested it on only two measured magnets, which are too few to give its error."}, "notes": ["The moments are spins alone, and a site's is that within a sphere whose radius is about 0.4 of its atom's shortest bond.", "The values with spin–orbit coupling rest on a further run, with no atom moved and the spins started along c. All the others leave it out. A small change in Ce's spin doesn't show that the coupling matters little.", "In our tests on UO₂, CeO₂ and CeF₃, the gap in r²SCAN+U was about 1 to 3 eV too narrow (against the measured gaps in Chen and Kaltsoyannis, J. Phys. Chem. C 126, 11426, 2022; Lukens et al., Chemical Science, 2023; and Itoh et al., Journal of Luminescence, 2009)."], "caution": "Some of these results are doubtful; see the notes after them.", "structure": {"cell": {"a": 15.508, "b": 3.947, "c": 6.921, "beta": 113.51}, "sites": [["Ce", "4i", 0.3085, 0, 0.3375], ["Ta", "4i", 0.034, 0, 0.2975], ["O", "2a", 0, 0, 0], ["O", "4i", 0.0798, 0, 0.6513], ["O", "4i", 0.1733, 0, 0.4286], ["O", "4i", 0.4561, 0, 0.6678], ["Cl", "4i", 0.3224, 0, 0.933]], "relaxed_in": "r²SCAN+U (U = 1 eV on Ce)", "starting_structure": "a calculated one, made by putting other elements into a structure from the Materials Project or the Crystallography Open Database and relaxing it with the learned potential PET-OMat"}, "values": {"magnetic_order": "antiferromagnetic", "kind_of_order_is_decided_in_this_method": false, "net_moment_μB_per_formula_unit": 0.0, "site_moments_μB": {"Ce": [0.93, -0.93]}, "with_spin_orbit": {"sizes_of_spin_moments_μB": {"Ce": 0.92}}, "without_it_on_the_same_k_points": {"sizes_of_spin_moments_μB": {"Ce": 0.93}}, "list_of_orders": [{"order": "the ground state's order (spins opposed in 3/4 of the Ce–Ce pairs at 3.94 Å, half at 4.72 Å, all at 5.45 Å and all at 6.92 Å)", "energy_meV_per_magnetic_atom": -0.4}, {"order": "spins opposed in 3/4 of the Ce–Ce pairs at 3.94 Å, half at 4.72 Å, all at 5.45 Å and none at 6.92 Å", "energy_meV_per_magnetic_atom": -0.3}, {"order": "spins opposed in 3/4 of the Ce–Ce pairs at 3.94 Å, half at 4.72 Å, none at 5.45 Å and all at 6.92 Å", "energy_meV_per_magnetic_atom": -0.3}, {"order": "spins opposed in 3/4 of the Ce–Ce pairs at 3.94 Å, half at 4.72 Å, none at 5.45 Å and none at 6.92 Å", "energy_meV_per_magnetic_atom": -0.3}, {"order": "parallel spins", "energy_meV_per_magnetic_atom": 0}]}, "ground_state": {"method": "r²SCAN+U", "program": "dft", "energy_above_hull_meV_per_atom": 0}, "notes_on_the_results": {"notes": ["By their coarse meshes of k-points, the list's energies can be several meV off.", "The lowest orders that were compared lie within 1 meV per magnetic atom of each other, so in this method the crystal would order only below about 10 K, if at all, unless other pairs of spins couple more strongly.", "The magnetic order is undecided, since the lowest states are too close to rank with confidence. One of them has a net moment of 2.0 μB per formula unit, and the values are for another. Spins are opposed in 3/4 of the Ce–Ce pairs at 3.94 Å and in half at 4.72 Å. The spins form (111) layers 0.9 to 2.2 Å apart, two up and two down.", "This is the lowest state found from 13 collinear starts. The list's distances and energies, per Ce, are from rougher runs with fewer k-points, on the structure relaxed from parallel spins. With the full k-points, and relaxed only where that promised a gain, this state lies 0.4 meV per Ce below parallel spins. Relaxing this order promised next to no gain, so its structure is the one to which the parallel start relaxed. In the rougher runs, an opposed order at −0.1 meV per Ce has a gap in r²SCAN+U that is 0.05 eV wider than parallel spins'. The list leaves out further states, from −0.3 up.", "The electrons with a U may settle in several states, and this is the lowest that a search found in this cell. The moment on Ce is the spin alone, without the orbital moment, which opposes the spin and is usually larger. A run that starts from free atoms' orbitals, with high parallel spins, ends instead in another insulating state. That lies 20 meV per atom above the lowest state that a search of the orbitals finds, with both on a starting guess that a learned potential had relaxed and DFT hadn't."]}}